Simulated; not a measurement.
{"formula": "LiLa2MoO6", "space_group": "P2_1/c", "property": "magnetic ground state among collinear orders", "method": {"name": "r²SCAN+U (U = 2.7 eV on Mo)", "program": "dft", "known_error": "On oxides and halides with a U in our tests, it told rightly whether a magnet has a net moment or is an antiferromagnet in 158 of 184, missed measured ordered moments by 0.3 μB on average, and gave an order to 10 of 11 that really have none. Its competing phases and elements may have used one too. Put on one zero, their energies agreed within 0.13 meV per atom in nine of ten, but about one magnetic run in fifty ended in another state."}, "notes": ["The moments are spins alone, and a site's is that within a sphere whose radius is about 0.4 of its atom's shortest bond. That holds only a third to three quarters of a 4d or 5d ion's spin.", "A label such as O1 counts that element's sites, in the structure's order.", "The gap in r²SCAN+U may be too narrow, but a U on Mo or W can also open a gap in a crystal that is really a metal.", "A U can give moments to a compound with one d electron that really has none, as it does the metal SrVO₃, and VO₂, whose ions really pair."], "caution": "Some of these results are doubtful; see the notes after them.", "values": {"magnetic_order": "ferromagnetic", "kind_of_order_is_decided_in_this_method": true, "net_moment_μB_per_formula_unit": 1.0, "magnetisation_T": 0.092, "site_moments_μB": {"Mo": 0.51, "O1": 0.03, "O3": 0.03}, "list_of_orders": [{"order": "parallel spins", "energy_meV_per_magnetic_atom": 0}, {"order": "spins opposed in all of the Mo–Mo pairs at 5.59 Å and none at 5.67 Å", "energy_meV_per_magnetic_atom": 1.0}, {"order": "spins opposed in 1/3 of the Mo–Mo pairs at 5.59 Å and 1/3 at 5.67 Å", "energy_meV_per_magnetic_atom": 1.1}, {"order": "spins opposed in 1/3 of the Mo–Mo pairs at 5.59 Å and 2/3 at 5.67 Å", "energy_meV_per_magnetic_atom": 1.2}]}, "structure": {"cell": {"a": 5.585, "b": 5.666, "c": 9.655, "beta": 124.3}, "sites": [["Li", "2a", 0, 0, 0], ["La", "4e", 0.2359, 0.0512, 0.7445], ["Mo", "2d", 0.5, 0, 0.5], ["O", "4e", 0.1636, 0.1939, 0.4541], ["O", "4e", 0.269, 0.7228, 0.4537], ["O", "4e", 0.3444, 0.0242, 0.2562]], "relaxed_in": "r²SCAN+U (U = 2.7 eV on Mo)", "starting_structure": "a measured one from the Crystallography Open Database"}, "ground_state": {"method": "r²SCAN+U", "program": "dft", "energy_above_hull_meV_per_atom": 0}, "notes_on_the_results": {"notes": ["By their coarse meshes of k-points, the list's energies can be several meV off.", "This is the lowest state found from nine collinear starts. The list's distances and energies, per Mo, are from rougher runs with fewer k-points, on the structure relaxed from parallel spins. With the full k-points, and relaxed only where that promised a gain, the best other state lies 1.0 meV per Mo higher. The list leaves out further states, from +1.7 up.", "The electrons with a U may settle in several states, and this is the lowest that a search found in this cell."]}}